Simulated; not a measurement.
{"formula": "Ag2HgSiSe3S", "space_group": "Cm", "property": "Seebeck coefficient against doping and temperature", "of": {"carriers": "holes"}, "method": {"name": "Boltzmann equation at a constant relaxation time, on r²SCAN's bands with spin–orbit coupling and without rVV10", "program": "The DFT code and BoltzTraP2 26.3.1", "known_error": "In our tests on 18 doped crystals with gaps under 1 eV in r²SCAN, it missed 76 measured coefficients by 24 μV/K in the median, and nine in ten by under 100."}, "notes": ["BoltzTraP2 interpolated the bands from 362 k-points that symmetry leaves distinct, and misses further points near the edges by about 1 meV.", "Each mass is that of one parabolic band with as many holes and the same conductivity or Seebeck coefficient. Those are of the holes alone, and count the undoped crystal's own among them.", "The values without an axis are for grains of all orientations side by side. In so low a symmetry the axes are the conductivity's principal ones, which are found anew at each doping and temperature.", "While one sign of carrier conducts, the coefficient depends on how the relaxation time changes with energy, and not on its length. The second set of values has scattering in proportion to the density of states, which in doped crystals missed measurements by more, nearly always falling short, and sometimes had the wrong sign.", "The highest power factor is sought among the dopings of 10¹⁷ to 10²¹ per cm³ that give the coefficient the carriers' own sign, and leave the Fermi level within 0.5 eV of the gap.", "Doping only moves the Fermi level in the static crystal's bands, which is crude at 10²¹ per cm³. Phonon drag and polarons are left out, and whether the crystal can be so doped or so heated isn't calculated.", "The remaining notes are on the crystal's structure and ground state.", "r²SCAN+rVV10 puts Cu's and Ag's filled d levels too high, so such a compound's gap is typically 0.6 to 1.1 eV too narrow, and can close."], "caution": "Some of these results are doubtful; see the notes after them.", "values": {"net_doping_per_cm3": [1e+18, 1e+19, 1e+20, 1e+21], "seebeck_coefficient_microvolt_per_K": {"300 K": [515, 322, 158, 53], "600 K": [620, 442, 254, 105], "900 K": [-84, 459, 315, 144]}, "seebeck_coefficient_with_scattering_by_density_of_states_microvolt_per_K": {"300 K": [429, 237, 81, 12], "600 K": [294, 342, 161, 33], "900 K": [-390, -49, 212, 64]}, "seebeck_coefficient_by_axis_microvolt_per_K": {"best conducting": {"300 K": [526, 332, 168, 52], "600 K": [628, 448, 259, 96], "900 K": [-76, 457, 309, 129]}, "second": {"300 K": [496, 301, 130, 66], "600 K": [592, 410, 224, 106], "900 K": [-63, 448, 302, 155]}, "third": {"300 K": [539, 348, 196, 42], "600 K": [651, 485, 294, 125], "900 K": [-129, 482, 350, 168]}}, "conductivity_over_relaxation_time_1e18_per_ohm_m_s": {"300 K": [0.033, 0.32, 3.1, 23], "600 K": [0.028, 0.28, 2.7, 21], "900 K": [0.1, 0.24, 2.2, 18]}, "conductivity_over_relaxation_time_by_axis_1e18_per_ohm_m_s": {"best conducting": {"300 K": [0.048, 0.48, 4.8, 41], "600 K": [0.045, 0.44, 4.3, 35], "900 K": [0.16, 0.38, 3.6, 29]}, "second": {"300 K": [0.039, 0.38, 3.3, 15], "600 K": [0.027, 0.26, 2.4, 14], "900 K": [0.079, 0.2, 1.8, 14]}, "third": {"300 K": [0.011, 0.11, 1.2, 15], "600 K": [0.013, 0.13, 1.3, 14], "900 K": [0.066, 0.14, 1.3, 12]}}, "undoped_seebeck_coefficient_microvolt_per_K": {"600 K": -360, "900 K": -261}, "undoped_seebeck_coefficient_with_scattering_by_density_of_states_microvolt_per_K": {"600 K": -550, "900 K": -364}, "undoped_seebeck_coefficient_by_axis_microvolt_per_K": {"best conducting": {"600 K": -347, "900 K": -258}, "second": {"600 K": -326, "900 K": -246}, "third": {"600 K": -429, "900 K": -284}}, "undoped_conductivity_over_relaxation_time_1e18_per_ohm_m_s": {"600 K": 0.0083, "900 K": 0.13}, "undoped_conductivity_over_relaxation_time_by_axis_1e18_per_ohm_m_s": {"best conducting": {"600 K": 0.013, "900 K": 0.2}, "second": {"600 K": 0.0067, "900 K": 0.099}, "third": {"600 K": 0.0056, "900 K": 0.089}}, "undoped_carriers_of_each_sign_per_cm3": {"600 K": 5.3e+16, "900 K": 9.4e+17}, "fermi_level_below_the_valence_band_top_eV": {"300 K": [-0.08, -0.02, 0.06, 0.21], "600 K": [-0.24, -0.12, 0.01, 0.19], "900 K": [-0.39, -0.25, -0.07, 0.16]}, "conductivity_mass_in_electron_masses": {"300 K": [0.86, 0.87, 0.91, 1.2], "600 K": [1.0, 1.0, 1.1, 1.3], "900 K": [1.2, 1.2, 1.3, 1.6]}, "seebeck_mass_in_electron_masses": {"300 K": [1.2, 1.2, 1.4, 1.8], "600 K": [1.6, 1.6, 1.6, 1.9], "900 K": [1.8, 1.8, 1.8, 1.9]}, "highest_power_factor_over_relaxation_time_1e10_W_per_m_K2_s": {"300 K": 9.2, "600 K": 24, "900 K": 38}, "doping_at_that_power_factor_per_cm3": {"300 K": 3e+20, "600 K": 5e+20, "900 K": 8e+20}, "seebeck_coefficient_at_that_power_factor_microvolt_per_K": {"300 K": 102, "600 K": 141, "900 K": 157}, "gap_of_these_bands_eV": 0.64}, "structure": {"cell": {"a": 8.233, "b": 8.092, "c": 7.083, "beta": 124.71}, "sites": [["Ag", "4b", 0, 0.2216, 0], ["Hg", "2a", 0.5828, 0, 0.5001], ["Si", "2a", 1.0372, 0, 0.4786], ["Se", "2a", 0.6978, 0, 0.2221], ["Se", "4b", 0.1248, 0.2211, 0.7218], ["S", "2a", 0.1646, 0, 0.2918]], "relaxed_in": "r²SCAN+rVV10", "starting_structure": "a calculated one from the Open Quantum Materials Database"}, "ground_state": {"method": "r²SCAN+rVV10", "program": "dft", "energy_above_hull_meV_per_atom": 42, "magnetic_order": "none"}, "notes_on_the_results": {"notes": ["The undoped crystal's own electrons and holes change the coefficient by 10 μV/K or more up to 10¹⁸ per cm³ at 600 K and up to 10¹⁹ at 900 K, and the second set's often at heavier doping and lower temperature too. Those values, of which some even have their sign reversed, hang on the gap, and on giving electrons and holes the same relaxation time. r²SCAN usually makes a gap too narrow. HSE06 gives these bands a gap of 1.21 eV.", "The bands have a gap of 0.64 eV, against a gap of 0.66 eV without spin–orbit coupling.", "Within 0.3 eV of their top, the valence bands have maxima at a point near k = (0.97, 0, −0.4) (2 valleys, with one spin), at the zone-boundary point k = (1, 0, −0.5) (one valley, with one spin, 0.02 eV lower) and at Γ (one valley, 0.08 eV lower). Here k is in the reciprocal axes of the conventional cell. Valleys with a barrier of under 15 meV between them count as one. Where the coupling parts the spins, a valley that is named for a point may lie beside it.", "The undoped values hang on the gap, and the coefficient above all on the assumption that electrons and holes have the same relaxation time. At 600 K they hold only for a perfect crystal, since a real one's defects can outnumber so few carriers. At 300 K the gap is too wide for the sums to give them.", "The remaining notes are on the crystal's structure and ground state.", "The crystal's relaxation moved far from the starting structure."]}, "run_times": {"this_property": ["r²SCAN single point, 2 runs (8 atoms): 10 s (60 k-points) and 21 s (200 k-points) on 4 vCPUs (AMD EPYC).", "r²SCAN single point with band energies (8 atoms, 128 k-points, bands at 173 k-points): 15 s on 16 vCPUs (AMD EPYC).", "r²SCAN single point with band energies (8 atoms, 128 k-points, bands at 10 k-points): 14 s on 4 vCPUs (AMD EPYC).", "r²SCAN+SOC single point with band energies, 4 runs (8 atoms, 100 k-points): from 24 s (bands at 22 k-points) to 62 s (bands at 186 k-points) on 16 vCPUs (AMD EPYC), summing to 2.8 min.", "BoltzTraP2, band interpolation and Boltzmann transport (8 atoms, 10 bands, 362 irreducible k-points): 23 s on 4 vCPUs (AMD EPYC).", "BoltzTraP2, band interpolation and search for valleys (8 atoms, 10 bands, 362 irreducible k-points): 18 s on 4 vCPUs (AMD EPYC).", "Together these used 55 vCPU-minutes."]}}